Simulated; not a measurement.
{"formula": "K4P4O8N4H4·4H2O", "space_group": "P2_1/c", "property": "refractive index and optical absorption", "method": {"name": "r²SCAN by independent particles, moved to HSE06's gap, without excitons, local fields, phonons or spin–orbit coupling", "program": "dft", "known_error": "In our tests on 54 crystals with direct gaps over 1.2 eV, it missed the refractive index measured below the gap by 3% on average, while Abbe numbers were about a quarter too high, and absorption near the edge was often only half the measured."}, "notes": ["The remaining notes are on the crystal's structure and ground state.", "A real form can lie above another if it is made at high pressure or temperature. DFT can also misrank two forms, as r²SCAN puts rutile above anatase, and hcp Co above bcc.", "The gap in r²SCAN is typically 20 to 30% too narrow, by our tests."], "values": {"refractive_index_at_long_wavelengths": 1.54, "electronic_permittivity": 2.36, "refractive_index_at_589_nm": 1.55, "refractive_index_at_589_nm_by_polarisation": {"at 53° from a": 1.54, "along b": 1.55, "at 27° from c": 1.56}, "birefringence_at_long_wavelengths": 0.018, "birefringence_at_589_nm": 0.018, "abbe_number": 73, "onset_of_direct_absorption_at_1_per_μm_eV": 7.68, "onset_above_band_gap_eV": 1.68, "onset_of_direct_absorption_at_10_per_μm_eV": 8.29, "direct_absorption_at_589_nm_per_μm": 0, "efficiency_of_an_ideal_solar_cell_0.5_μm_thick_by_direct_absorption_percent": 0.0}, "structure": {"cell": {"a": 6.774, "b": 10.275, "c": 13.471, "beta": 116.05}, "sites": [["K", "4e", 0.1841, 0.1576, 0.434], ["K", "4e", 0.3128, 0.6765, 0.7873], ["P", "4e", 0.2515, 0.0289, 0.8162], ["P", "4e", 0.2939, 0.6234, 0.5206], ["O", "4e", 0.1097, 0.6619, 0.5496], ["O", "4e", 0.1439, 0.16, 0.7813], ["O", "4e", 0.1943, 0.5737, 0.228], ["O", "4e", 0.2678, 0.2105, 0.1431], ["O", "4e", 0.4003, 0.5343, 0.0916], ["O", "4e", 0.4138, 0.7289, 0.4929], ["N", "4e", 0.1817, 0.5188, 0.4157], ["N", "4e", 0.474, 0.5397, 0.6306], ["H", "4e", 0.0692, 0.0419, 0.9234], ["H", "4e", 0.128, 0.1878, 0.0807], ["H", "4e", 0.2235, 0.2474, 0.696], ["H", "4e", 0.3302, 0.5495, 0.1408], ["H", "4e", 0.3939, 0.619, 0.0571], ["H", "4e", 0.4077, 0.0431, 0.1464]], "relaxed_in": "r²SCAN", "starting_structure": "a measured one from the Crystallography Open Database"}, "ground_state": {"method": "r²SCAN", "program": "dft", "energy_above_hull_meV_per_atom": 65, "magnetic_order": "none"}, "notes_on_the_results": {"notes": ["Every transition is moved up by 1.02 eV, which makes the least direct gap 6.05 eV, as in HSE06. The band gap in HSE06 is 6.00 eV, and without phonons nothing is absorbed between the two.", "The transition across r²SCAN's least direct gap, at Γ, is forbidden or nearly so: its Kane energy 2|p|²/m is under 0.01 eV. The first transition at that point whose mean Kane energy is 1 eV or more lies 1.85 eV higher.", "Direct absorption that is under 1 per μm, but can still matter in a thick piece, begins at the least direct gap of 6.05 eV.", "Some polarisation reaches 1 per μm at 7.62 eV, and at 7.70 eV all of them do, a spread of 0.08 eV. The first polarisation lies at 31° from a and the last along b, 90° apart.", "Up to 13 eV, the mean ε₂, smoothed by 0.1 eV, has a peak of 2.6 at 10.3 eV.", "The onsets share the error of HSE06's gap. In our tests on crystals other than halides to which it gave 4 to 6 eV, HSE06 missed 14 measured band gaps by 0.4 eV on average, nearly always too narrow, and 28 edges of absorption by as much, either way.", "The remaining notes are on the crystal's structure and ground state.", "The crystal lies 65 meV per atom above another structure of this formula, one from the Materials Project in space group P2_1/c too but with its atoms arranged differently."]}, "run_times": {"this_property": ["HSE06 single point with band energies (72 atoms, 12 k-points, bands at 6 k-points): 65 s on 32 vCPUs (Intel Xeon).", "r²SCAN single point with independent-particle optics (72 atoms, 24 k-points, 12-point k-mesh for the optics, 351 bands, k·p interpolation between the k-points): 48 s on 16 vCPUs (Intel Xeon).", "r²SCAN single point with independent-particle optics (72 atoms, 24 k-points, 1 k-point for the optics, 125 empty bands): 47 s on 16 vCPUs (Intel Xeon).", "Together these used 60 vCPU-minutes."]}}